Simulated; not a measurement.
{"formula": "C12H14O3", "space_group": "P-1", "property": "electric field gradients and quadrupole couplings", "method": {"name": "r²SCAN+rVV10", "program": "dft", "known_error": "In our tests on 74 crystals, 83 quadrupole couplings of various elements lay typically 10% from the measured ones, and within 25% four times in five, though small ones can be far off."}, "notes": ["The gradients are for atoms at rest. Vzz is the tensor's principal value of largest size. A coupling is the size of eQVzz/h, for the isotope's tabulated quadrupole moment Q (Stone, IAEA, INDC(NDS)-0833, 2021). A site's number counts its element's sites in the structure's order.", "Our tests had no ²H. Where water or a CH₃, NH₃ or NH₄ group turns, a measured coupling is an average, and can be far smaller.", "The remaining notes are on the crystal's structure and ground state.", "In a crystal of molecules, the gap in r²SCAN+rVV10 was typically 35 to 45% narrower than by G₀W₀ in our tests."], "caution": "Some of these results are doubtful; see the notes after them.", "values": {"sites": {"C1": {"Vzz_1e21_V_per_m2": 3.34, "asymmetry": 0.89}, "C2": {"Vzz_1e21_V_per_m2": -0.98, "asymmetry": 0.96}, "C3": {"Vzz_1e21_V_per_m2": 1.8, "asymmetry": 0.26}, "C4": {"Vzz_1e21_V_per_m2": 4.83, "asymmetry": 0.36}, "C5": {"Vzz_1e21_V_per_m2": 4.84, "asymmetry": 0.21}, "C6": {"Vzz_1e21_V_per_m2": 1.81, "asymmetry": 0.06}, "C7": {"Vzz_1e21_V_per_m2": 3.13, "asymmetry": 0.42}, "C8": {"Vzz_1e21_V_per_m2": 1.75, "asymmetry": 0.06}, "C9": {"Vzz_1e21_V_per_m2": 3.07, "asymmetry": 0.28}, "C10": {"Vzz_1e21_V_per_m2": 1.72, "asymmetry": 0.15}, "C11": {"Vzz_1e21_V_per_m2": 0.86, "asymmetry": 0.02}, "C12": {"Vzz_1e21_V_per_m2": 1.76, "asymmetry": 0.05}, "H1": {"Vzz_1e21_V_per_m2": 2.74, "asymmetry": 0.03, "isotope": "2H", "quadrupole_coupling_size_MHz": 0.189, "highest_NQR_line_MHz": 0.143}, "H2": {"Vzz_1e21_V_per_m2": 2.9, "asymmetry": 0.06, "isotope": "2H", "quadrupole_coupling_size_MHz": 0.2, "highest_NQR_line_MHz": 0.153}, "H3": {"Vzz_1e21_V_per_m2": 2.79, "asymmetry": 0.07, "isotope": "2H", "quadrupole_coupling_size_MHz": 0.193, "highest_NQR_line_MHz": 0.148}, "H4": {"Vzz_1e21_V_per_m2": 2.71, "asymmetry": 0.04, "isotope": "2H", "quadrupole_coupling_size_MHz": 0.187, "highest_NQR_line_MHz": 0.142}, "H5": {"Vzz_1e21_V_per_m2": 2.92, "asymmetry": 0.05, "isotope": "2H", "quadrupole_coupling_size_MHz": 0.201, "highest_NQR_line_MHz": 0.154}, "H6": {"Vzz_1e21_V_per_m2": 2.91, "asymmetry": 0.07, "isotope": "2H", "quadrupole_coupling_size_MHz": 0.201, "highest_NQR_line_MHz": 0.154}, "H7": {"Vzz_1e21_V_per_m2": 2.91, "asymmetry": 0.06, "isotope": "2H", "quadrupole_coupling_size_MHz": 0.201, "highest_NQR_line_MHz": 0.154}, "H8": {"Vzz_1e21_V_per_m2": 2.88, "asymmetry": 0.06, "isotope": "2H", "quadrupole_coupling_size_MHz": 0.199, "highest_NQR_line_MHz": 0.152}, "H9": {"Vzz_1e21_V_per_m2": 2.78, "asymmetry": 0.03, "isotope": "2H", "quadrupole_coupling_size_MHz": 0.192, "highest_NQR_line_MHz": 0.146}, "H10": {"Vzz_1e21_V_per_m2": 2.79, "asymmetry": 0.03, "isotope": "2H", "quadrupole_coupling_size_MHz": 0.193, "highest_NQR_line_MHz": 0.146}, "H11": {"Vzz_1e21_V_per_m2": 2.96, "asymmetry": 0.07, "isotope": "2H", "quadrupole_coupling_size_MHz": 0.204, "highest_NQR_line_MHz": 0.157}, "H12": {"Vzz_1e21_V_per_m2": 2.81, "asymmetry": 0.08, "isotope": "2H", "quadrupole_coupling_size_MHz": 0.194, "highest_NQR_line_MHz": 0.15}, "H13": {"Vzz_1e21_V_per_m2": 2.73, "asymmetry": 0.03, "isotope": "2H", "quadrupole_coupling_size_MHz": 0.189, "highest_NQR_line_MHz": 0.143}, "H14": {"Vzz_1e21_V_per_m2": 2.93, "asymmetry": 0.05, "isotope": "2H", "quadrupole_coupling_size_MHz": 0.203, "highest_NQR_line_MHz": 0.154}, "O1": {"Vzz_1e21_V_per_m2": -12.7, "asymmetry": 0.04, "Vzz_axis": "at 90° to its shortest bond (to C)", "isotope": "17O", "quadrupole_coupling_size_MHz": 7.89, "highest_NQR_line_MHz": 2.37}, "O2": {"Vzz_1e21_V_per_m2": 12.7, "asymmetry": 0.58, "Vzz_axis": "at 47° to its shortest bond (to C)", "isotope": "17O", "quadrupole_coupling_size_MHz": 7.86, "highest_NQR_line_MHz": 2.23}, "O3": {"Vzz_1e21_V_per_m2": -17.3, "asymmetry": 0.21, "Vzz_axis": "at 90° to its shortest bond (to C)", "isotope": "17O", "quadrupole_coupling_size_MHz": 10.7, "highest_NQR_line_MHz": 3.19}}}, "structure": {"cell": {"a": 7.099, "b": 7.879, "c": 9.965, "alpha": 72.72, "beta": 71.52, "gamma": 80.31}, "sites": [["C", "2i", 0.0136, 0.0987, 0.3333], ["C", "2i", 0.0199, 0.9435, 0.2694], ["C", "2i", 0.0258, 0.5767, 0.1498], ["C", "2i", 0.1786, 0.9628, 0.757], ["C", "2i", 0.1967, 0.9418, 0.1359], ["C", "2i", 0.2197, 0.4997, 0.0602], ["C", "2i", 0.2212, 0.6121, 0.1543], ["C", "2i", 0.2806, 0.5799, 0.4185], ["C", "2i", 0.3199, 0.6173, 0.2579], ["C", "2i", 0.3271, 0.778, 0.128], ["C", "2i", 0.3635, 0.0594, 0.682], ["C", "2i", 0.4693, 0.5013, 0.3256], ["H", "2i", 0.0047, 0.8166, 0.3526], ["H", "2i", 0.0598, 0.5157, 0.7548], ["H", "2i", 0.0598, 0.3184, 0.91], ["H", "2i", 0.1646, 0.8946, 0.8717], ["H", "2i", 0.1665, 0.4906, 0.4879], ["H", "2i", 0.2612, 0.5558, 0.9424], ["H", "2i", 0.2592, 0.358, 0.096], ["H", "2i", 0.2962, 0.6843, 0.4639], ["H", "2i", 0.369, 0.1304, 0.5687], ["H", "2i", 0.3644, 0.1543, 0.7423], ["H", "2i", 0.3918, 0.4469, 0.6888], ["H", "2i", 0.4658, 0.7968, 0.0408], ["H", "2i", 0.4968, 0.967, 0.683], ["H", "2i", 0.4798, 0.3604, 0.332], ["O", "2i", 0.1212, 0.1534, 0.3798], ["O", "2i", 0.1657, 0.8261, 0.6832], ["O", "2i", 0.2243, 0.0777, 0.0351]], "relaxed_in": "r²SCAN+rVV10", "starting_structure": "a measured one from the Crystallography Open Database"}, "ground_state": {"method": "r²SCAN+rVV10", "program": "dft", "energy_above_hull_meV_per_atom": 288, "magnetic_order": "none"}, "notes_on_the_results": {"notes": ["By Löwdin's projections, O1's p orbital along the axis of Vzz holds 1.78 electrons, and the two across it 1.49 each on average; O2's p orbital along the axis of Vzz holds 1.31 electrons, and the two across it 1.67 each on average; O3's p orbital along the axis of Vzz holds 1.85 electrons, and the two across it 1.45 each on average. These counts move charge from anions to cations, so they compare only between sites with like neighbours, and to about 0.03 electron. In our tests such counts followed large changes of a gradient, but not always those of about 10%.", "Where the asymmetry is near 1, Vzz's sign and axis say little.", "The remaining notes are on the crystal's structure and ground state.", "Its volume ends 5% smaller than in the measured structure from which it began. The calculation leaves out thermal and zero-point expansion."]}, "run_times": {"this_property": ["r²SCAN+rVV10 single point with electric field gradients (58 atoms, 96 k-points): 31 s on 16 vCPUs (AMD EPYC).", "r²SCAN+rVV10 single point (58 atoms, 96 k-points): 45 s on 16 vCPUs (AMD EPYC).", "Together these used 20 vCPU-minutes."]}}